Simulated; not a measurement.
{"formula": "ZnF3", "space_group": "R-3c", "property": "electric field gradients and quadrupole couplings", "method": {"name": "r²SCAN", "program": "dft", "known_error": "In our tests on 74 crystals, none a known magnet or with a U, 83 quadrupole couplings lay typically 10% from the measured ones, but small ones can be far off, and in four salts with nearly degenerate d orbitals Fe's Mössbauer splittings were mostly 1.6 to 3 times too large."}, "notes": ["The gradients are for atoms at rest. Vzz is the tensor's principal value of largest size. A coupling is the size of eQVzz/h, for the isotope's tabulated quadrupole moment Q (Stone, IAEA, INDC(NDS)-0833, 2021).", "The gradients are those of the magnetic state, whose order, uneven filling of the orbitals or slight distortion can give a site a gradient or an asymmetry that the structure's symmetry forbids. Where it makes a site's atoms differ, the largest is given. An NQR line leaves out the hyperfine field of that order, which would split it.", "The remaining notes are on the crystal's structure and ground state.", "Without a U, r²SCAN can turn an insulating oxide or halide with moments into a metal.", "r²SCAN can give a metal moments that are too large, or that the real one lacks, and can choose the wrong order."], "caution": "Some of these results are doubtful; see the notes after them.", "values": {"sites": {"Zn": {"Vzz_1e21_V_per_m2": -0.4, "asymmetry": 0.0, "Vzz_axis": "along c", "isotope": "67Zn", "quadrupole_coupling_size_MHz": 1.18, "highest_NQR_line_MHz": 0.353}, "F": {"Vzz_1e21_V_per_m2": 19.9, "asymmetry": 0.32}}}, "structure": {"cell": {"a": 4.981, "c": 13.294}, "sites": [["Zn", "6b", 0, 0, 0], ["F", "18e", 0.3745, 0, 0.25]], "relaxed_in": "r²SCAN", "starting_structure": "a calculated one from the Alexandria database"}, "ground_state": {"method": "r²SCAN", "program": "dft", "energy_above_hull_meV_per_atom": 101, "magnetic_order": "ferromagnetic"}, "notes_on_the_results": {"notes": ["At F, a coarser mesh of k-points may change the gradient by up to a quarter, or by 0.04 × 10²¹ V/m² where it is small.", "The remaining notes are on the crystal's structure and ground state.", "The Zn ions lie on a symmetry axis and, by a rough count from the net moment, may have their d level partly filled, and no run started from a Jahn–Teller distortion that alternates from ion to ion. So r²SCAN could have missed a gap that needs such a distortion, or an order of the orbitals or charges."]}, "run_times": {"this_property": ["r²SCAN single point with electric field gradients, 2 runs (8 atoms, spin-polarised): 20 s (13×13×13 k-mesh) and 40 s (17×17×17 k-mesh) on 16 vCPUs (AMD EPYC)."]}}